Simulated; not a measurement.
{"formula": "Bi3In5S12", "space_group": "C2/m", "property": "point defect", "of": {"defect": "Sn on In's site", "site": ["In", "4i", 0.4022, 0, 0.0059]}, "method": {"name": "DD-RSH-CAM supercell at one k-point, with the atoms held where r²SCAN left them after a search in PBEsol, and corrected for its size", "program": "VASP 6.6.1, with our DFT code for the band gap and the permittivities, and pydefect 0.10.1 for the correction", "known_error": "Seventeen donors' levels were 0.19 eV from measured ones on average, but the six deeper than 0.1 eV were 0.4 off and the worst 1.7."}, "notes": ["VASP then ran DD-RSH-CAM on four of the defect's structures and on the perfect cell, with the atoms held. Those are the states that were stable in r²SCAN or might become so, and the hybrid hasn't tested any other charge. The valence-band top is the perfect cell's highest level, moved by r²SCAN's step from its k-point to the true top, and the gap of 2.2 eV is DD-RSH-CAM's by our DFT code. These values leave out spin–orbit coupling, which narrows the ground state's gap by 0.12 eV. DD-RSH-CAM's share of exact exchange falls from 100% at short range to 11% at long range, which is the inverse of the crystal's electronic permittivity, and is half way between at 0.4 Å.", "Only the nearest neighbours are listed, so longer bonds may be left out.", "The remaining notes are on the crystal's structure and ground state.", "With spin–orbit coupling a gap in r²SCAN is usually too narrow, so it needn't be nearer the real one than the gap without."], "caution": "Some of these results are doubtful; see the notes after them.", "structure": {"cell": {"a": 33.423, "b": 3.892, "c": 14.464, "beta": 90.36}, "sites": [["Bi", "4i", 0.1344, 0, 0.4855], ["Bi", "4i", 0.3228, 0, 0.7699], ["Bi", "4i", 0.447, 0, 0.2902], ["In", "2a", 0, 0, 0], ["In", "2c", 0, 0, 0.5], ["In", "4i", 0.0698, 0, 0.22], ["In", "4i", 0.2179, 0, 0.9161], ["In", "4i", 0.3264, 0, 0.2799], ["In", "4i", 0.4022, 0, 0.0059], ["S", "4i", 0.0057, 0, 0.3187], ["S", "4i", 0.0621, 0, 0.9013], ["S", "4i", 0.1144, 0, 0.6816], ["S", "4i", 0.1251, 0, 0.1028], ["S", "4i", 0.193, 0, 0.3482], ["S", "4i", 0.2217, 0, 0.7372], ["S", "4i", 0.2277, 0, 0.0902], ["S", "4i", 0.3185, 0, 0.4591], ["S", "4i", 0.3376, 0, 0.1016], ["S", "4i", 0.397, 0, 0.6897], ["S", "4i", 0.4472, 0, 0.4729], ["S", "4i", 0.4661, 0, 0.8947]], "relaxed_in": "r²SCAN", "starting_structure": "a calculated one from the Materials Project"}, "values": {"host_band_gap_eV": 2.23, "stable_charges": [1, -1], "transition_levels": [{"charges": "+1/-1", "above_valence_band_eV": 1.7, "below_conduction_band_eV": 0.53}]}, "ground_state": {"method": "r²SCAN", "program": "our DFT code", "energy_above_hull_meV_per_atom": 10, "magnetic_order": "none"}, "notes_on_the_results": {"notes": ["Charges from +1 to −1 were calculated, in a supercell of 120 atoms whose images lie 11.7 Å apart. There, at one mean-value k-point, away from Γ, VASP relaxed 13 defect structures with PBEsol, and then, with r²SCAN, the best at each charge that the defect held. A relaxation stops, often at its first step in the second functional, once it is predicted to gain under 4 meV more in the first or 8 meV in the second, and that gain is counted. One that runs out of steps may have up to 50 meV left. The size correction (after Kumagai and Oba) uses a static permittivity of 28 to 62 by axis. Of three sites it is on the one that is lowest at a charge of +1, by 0.11 and 0.21 eV in PBEsol. Its other charges were started only there, and on another site its levels may differ. Of the six sites that In has, only three were calculated.", "As the Fermi level rises through the gap, the defect's charge goes from +1 to −1. (+1/−1) lies 1.70 eV above the valence-band top and 0.53 eV below the conduction-band bottom. It takes more than one electron at once (negative U), and there the charge 0 lies 0.13 eV higher.", "Counting from the valence-band top, the study from r²SCAN's energies, in HSE06's gap of 2.1 eV, has (+1/0) at 1.59 eV; (0/−1) at 1.61 eV. That puts (+1/0) 0.50 eV and (0/−1) 0.48 eV below HSE06's conduction-band bottom. That study's energy at a charge of 0 isn't plain r²SCAN's, whose self-interaction tends to spread a carrier. The trapped electron's energy is taken from its orbital, as calculated in the same structure without that carrier. Not all of that study's levels are settled.", "At a charge of +1, it has 6 S at 2.53 to 2.62 Å, where In had 6 S at 2.57 to 2.68 Å. At a charge of −1, it has 6 S at 2.66 to 3.02 Å, where In had 6 S at 2.57 to 2.68 Å.", "With self-interaction taken out, the study in r²SCAN traps an electron 0.50 eV from the conduction-band bottom, at a charge of 0. Methods can differ by half an eV or more on such a carrier, even on one structure.", "The remaining notes are on the crystal's structure and ground state.", "The ground state's band edges weren't searched for again with spin–orbit coupling, so its gap with that may be too wide.", "Spin–orbit coupling narrows the gap in r²SCAN little, if at all. In our tests on such compounds of Pb, Bi or Po, that gap was typically 20 to 30% narrower than HSE06's, which may itself be too wide."]}, "run_times": {"this_property": ["Our DFT code, r²SCAN DFPT permittivity and Born charges with their ground state (40 atoms, 40 k-points, further k-points of its own for the field's response): 3.8 min on 16 vCPUs (AMD EPYC).", "Our DFT code, RPA@r²SCAN dielectric matrix at one q-point with its ground state (40 atoms, 3 k-points, 3,925 empty bands, 100 eV screening cutoff): 12 min on 16 vCPUs (Intel Xeon).", "Our DFT code, DD-RSH-CAM single point (40 atoms, 10 k-points): 3.9 min on 32 vCPUs (Intel Xeon).", "Our DFT code, DD-RSH-CAM's screened stand-in single point with band energies (40 atoms, 10 k-points, bands at 4 k-points): 7.3 min on 32 vCPUs (Intel Xeon).", "Our DFT code, r²SCAN single point (40 atoms, 20 k-points): 7 s on 16 vCPUs (AMD EPYC).", "Our DFT code, HSE06 single point with band energies (40 atoms, 10 k-points, bands at 4 k-points): 4.7 min on 32 vCPUs (AMD EPYC).", "Our DFT code, r²SCAN single point with band energies (40 atoms, 40 k-points, bands at 4 k-points): 12 s on 16 vCPUs (AMD EPYC).", "Our DFT code, r²SCAN DFPT Γ-point phonons, permittivity and Born charges with their ground state (40 atoms, 40 k-points, further k-points of its own for the field's response): 10 min on 16 vCPUs (AMD EPYC).", "Our DFT code, r²SCAN DFPT Γ-point phonons with their ground state (40 atoms, 96 k-points): 39 min on 16 vCPUs (AMD EPYC).", "pydefect, finite-size charge corrections, 20 runs: 2 to 11 s each on 4 vCPUs, summing to 68 s.", "Its runs, timed or not, include those on the perfect crystal, and the semilocal search for the defect's structures."]}}